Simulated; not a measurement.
{"formula": "RbNaTcBr6", "space_group": "P-31c", "property": "altermagnetism and spin splitting", "method": {"name": "r²SCAN+rVV10", "program": "dft", "known_error": "Its classing of a given order agreed with a second analysis for all 137 antiferromagnets in our tests, so it is as sure as the calculated order and structure."}, "notes": ["These values belong to the calculated collinear order, which may well not be the real one, and another order would have others.", "The remaining notes are on the crystal's structure and ground state.", "Without a U, the gap in r²SCAN+rVV10 of a compound with moments on an open d shell can be several times too narrow.", "r²SCAN+rVV10 can choose the wrong magnetic order, or give one to a crystal that really has none."], "structure": {"cell": {"a": 7.196, "c": 13.913}, "sites": [["Rb", "2b", 0, 0, 0], ["Na", "2c", "1/3", "2/3", 0.25], ["Tc", "2d", "2/3", "1/3", 0.25], ["Br", "12i", 0.0409, 0.3913, 0.6439]], "relaxed_in": "r²SCAN+rVV10", "starting_structure": "a calculated one from the Alexandria database"}, "values": {"is_altermagnet": false, "largest_spin_moment_within_a_sphere_μB": 2.21}, "ground_state": {"method": "r²SCAN+rVV10", "program": "dft", "energy_above_hull_meV_per_atom": 64, "magnetic_order": "antiferromagnetic"}, "notes_on_the_results": {"notes": ["In the calculated order, spins are opposed in 2/3 of the Tc–Tc pairs at 7.20 Å and in 2/3 at 8.10 Å. The real crystal's pattern can be another.", "It isn't an altermagnet, since a translation takes one spin's atoms to the other's, which makes the two spins' bands the same at every k-point. None of the orders that were searched is one."]}}